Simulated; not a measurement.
{"formula": "ErPdTl", "space_group": "P-62m", "property": "surface energy and work function", "of": {"face": "(1 1 -2 1)", "terminations": ["Pd, with Tl at 0.12 Å beneath it as cut", "2 Pd, with 2 Er at 0.27 Å beneath it as cut"]}, "method": {"name": "r²SCAN on a slab", "program": "our DFT code", "known_error": "In our r²SCAN tests, work functions were 0.2 eV too low on average and up to 0.7 (37 faces of 16 crystals), and five elements' mean surface energies within 21% of measurement; compounds' are untested."}, "notes": ["The surface stress is rough: in our test on one face of a metal, it went from 0.8 to 1.9 N/m with the mesh and the thickness.", "The cut breaks 12.4 Er–Tl (3.15 to 3.31 Å), 9.7 Er–Pd (3.01 to 3.13 Å), 6.9 Pd–Tl (2.80 to 2.88 Å) and 4.1 Er–Er (3.65 Å) bonds per nm², for the two new faces together.", "The slab's two sides differ, so its energy and stress are their means, and any pair of numbers is in the order of the terminations.", "The slab is bare and stoichiometric. A learned potential (PET-OMat) chose its cut and starting positions, from which r²SCAN relaxed it, with its middle held. A reconstruction may have been missed, and no other thickness was tried.", "The values leave out spin–orbit coupling.", "The remaining notes are on the crystal's structure and ground state.", "Er is calculated as trivalent, with its 4f electrons held in the core, so their moment and levels are left out. Its PAW file is pslibrary's, regenerated with an added f projector that was set by agreement with VASP.", "The ground state's values with spin–orbit coupling are our DFT code's without it, plus the changes that VASP finds in r²SCAN, since our DFT code can't add it with our PAW files that hold 4f electrons in the core."], "caution": "The crystal's structure or ground state is in some doubt; see the notes after the results.", "structure": {"cell": {"a": 7.827, "c": 3.647}, "sites": [["Er", "3f", 0.3995, 0, 0], ["Pd", "1a", 0, 0, 0], ["Pd", "2d", "1/3", "2/3", 0.5], ["Tl", "3g", 0.7278, 0, 0.5]], "relaxed_in": "r²SCAN", "starting_structure": "a measured one from the Crystallography Open Database", "slab": {"atoms": 36, "thickness_A": 10.7, "surface_cell": {"a": 8.63, "b": 8.63, "gamma": 103.4}}}, "values": {"mean_surface_energy_J_per_m2": 1.05, "work_function_eV": [4.06, 3.65], "mean_tensile_surface_stress_averaged_over_directions_N_per_m": 1.3, "outer_atoms_move_out_from_slab_middle_A": [{"Pd": -0.1}, {"Pd": -0.28}]}, "ground_state": {"method": "r²SCAN", "program": "our DFT code", "energy_above_hull_meV_per_atom": 0, "magnetic_order_without_4f_moments": "none"}, "notes_on_the_results": {"notes": ["Another cut of this face gives 1.1 J/m², as the mean of its two sides.", "The remaining notes are on the crystal's structure and ground state.", "Learned potentials relaxed some other structures of this formula and put them higher, and DFT didn't calculate them, so one may still be lower."]}, "run_times": {"this_property": ["The learned potential PET-OMat, first guess at the structure, which DFT may not use (9 atoms): 8 s on 4 vCPUs (AMD EPYC).", "The learned potential PET-OMat, screening and relaxations of candidate slabs, 3 runs (at most 112 atoms): from 65 s (1 face) to 3.9 min (10 faces) on 16 vCPUs, summing to 6.1 min.", "Our DFT code, r²SCAN relaxation in a fixed cell, 5 runs (cell with vacuum): from 31 s (27 atoms, 30 k-points, 4 steps) to 6.2 min (72 atoms, 15 k-points, 5 steps) on 16 vCPUs, summing to 14 min.", "Our DFT code, r²SCAN relaxation in a fixed cell (36 atoms, 30 k-points, cell with vacuum, 5 steps): 5.6 min on 4 vCPUs (Intel Xeon 6975P-C).", "Our DFT code, r²SCAN single point, 5 runs: from 97 s (9 atoms, 1,020 k-points) to 8.8 min (36 atoms, 60 k-points, cell with vacuum) on 4 vCPUs, summing to 18 min.", "Our DFT code, r²SCAN single point, 6 runs: from 35 s (18 atoms, 105 k-points, cell with vacuum) to 5.5 min (72 atoms, 28 k-points, cell with vacuum) on 16 vCPUs, summing to 11 min.", "Together these used 9.8 vCPU-hours.", "These runs were for 6 cuts of its faces together."]}}